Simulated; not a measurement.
{"formula": "Zr2VS4", "space_group": "C2/m", "property": "orbital make-up of the electronic states", "method": {"name": "r²SCAN, with Löwdin's projections of the states", "program": "our DFT code", "known_error": "In our tests on 61 crystals, our DFT code and VASP agreed within 0.05 eV on a centre and 1 point on a share nine times in ten, but another choice of orbitals often changes a share by 10 to 60% of itself, and typically moves a centre by 0.1 eV, or by 0.3 for an early metal's d and 0.7 for a metal's p."}, "notes": ["Our DFT code projects the states on free atoms' orbitals, made orthogonal by Löwdin's method, and our own script averages over energy, so counts and shares are approximate.", "A shell's centre is the mean energy of the middle 80% of its filled states, over all its element's atoms, and its marks are the means around their 10% and 90% points. Its count includes its share of the bonds, so a formally empty shell has one too.", "Energies are from the Fermi level, and states are counted down to −17 eV. A shell may have gaps between its marks, so its centre is a mean and needn't be a level. Weight in a distant band can pull a mark far out, and the centre too.", "Densities of states are of both spins, and are converged to about 5%, except beside narrow peaks and in dips. Those at the Fermi level are averaged over about 0.1 eV, so beside a steep edge they take in its tail.", "The rest of the states lies in shells that aren't named, such as most elements' outer s, or in no orbital, as between the atoms. Most metals' empty p shells aren't projected on, so their neighbours' counts and shares take in part of that weight.", "The remaining notes are on the crystal's structure and ground state.", "Without a U, r²SCAN can turn an insulating sulfide or selenide with moments into a metal, as r²SCAN did GaV₄S₈ in our tests, though most such metals had no gap in HSE06 either.", "r²SCAN can give a metal moments that are too large, or that the real one lacks, and can choose the wrong order."], "structure": {"cell": {"a": 13.625, "b": 3.533, "c": 6.251, "beta": 117.4}, "sites": [["Zr", "4i", 0.2578, 0, 0.2466], ["V", "2a", 0, 0, 0], ["S", "4i", 0.1166, 0, 0.7948], ["S", "4i", 0.3781, 0, 0.7179]], "relaxed_in": "r²SCAN", "starting_structure": "a calculated one from the Alexandria database"}, "values": {"filled_shells": {"Zr 4d": {"electrons_per_atom": 2.9, "centre_eV": null, "lower_mark_eV": null, "upper_mark_eV": -0.4}, "V 3d": {"electrons_per_atom": 3.8, "centre_eV": -2.17, "lower_mark_eV": -5.7, "upper_mark_eV": -0.8}, "S 3p": {"electrons_per_atom": 4.6, "centre_eV": -4.57, "lower_mark_eV": -6.2, "upper_mark_eV": -3.0}}, "states_at_the_fermi_level_per_eV_per_atom": 0.35, "mean_states_per_eV_per_atom_in_ranges_from_the_fermi_level": {"−1.5 to 0 eV": 0.44, "−0.3 to 0 eV": 0.32, "0 to 0.3 eV": 0.37, "0 to 1.5 eV": 0.55}, "shares_at_the_fermi_level_percent": {"Zr 4d": 62, "V 3d": 19, "S 3p": 14, "the rest": 6}, "states_at_the_fermi_level_per_eV_per_atom_of_its_element": {"Zr 4d": 0.76, "V 3d": 0.46, "S 3p": 0.084}}, "ground_state": {"method": "r²SCAN", "program": "our DFT code", "energy_above_hull_meV_per_atom": 27, "magnetic_order": "antiferromagnetic"}, "notes_on_the_results": {"notes": ["Part of Zr 4d lies far down, among the s bands, which pull its lower mark down to −10.2 eV, and can pull its centre too, which comes out at −3.77 eV, so neither is given as a value.", "Within 1.5 eV of the Fermi level the density of states, per eV and atom and averaged over about 0.1 eV, is highest (1.10) at −1.15 eV. It stays above half of that from −1.33 to −1.02 eV. Within 1.5 eV of the Fermi level it is lowest (0.16) at −0.90 eV."]}, "run_times": {"this_property": ["Our DFT code, r²SCAN single point with density of states (28 atoms, 144 k-points, 600-point k-mesh for the density of states, spin-polarised): 5.0 min on 16 vCPUs (Intel Xeon)."]}}